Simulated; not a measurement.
{"material": "α-FeSi₂ on ZnO(10-10)", "family": "contacts to zinc oxide and gallium oxide", "design": {"semiconductor": "ZnO", "face": "(10-10)", "contact": "alpha-FeSi2"}, "name": "α-FeSi₂ on ZnO(10-10)", "semiconductor": "ZnO", "semiconductor_face": "(10-10)", "contact": "alpha-FeSi2", "contact_structure": "tetragonal", "contact_space_group": "P4/mmm", "spin": "none, so any magnetic order is left out", "terminating_element": null, "segregated_element": null, "method": "Periodic cells of alternating semiconductor and contact, each with two interfaces and its own orientation of the contact, which takes the strain. The learned potential PET-MAD chose each cell's endings and arrangement. Our DFT code then relaxed all but the semiconductor's middle in r²SCAN (PAW, 480 eV). A barrier joins r²SCAN's Fermi level to the bulk's HSE06 band edges through the electrostatic potential in that middle, with spin–orbit coupling in the valence edge. It and the interface energy are means of the cell's two interfaces. The interface energy is against the bulk semiconductor and the strained contact, whose strain energy is the learned potential's, at the chemical potentials given, which are in the middle of any range that is left free, and against the pure element for any added atoms. That with no reservoir has each cell at the potentials that favour it least, of those that the two crystals allow. A relaxation has settled once its forces are under 0.12 eV/Å and the next step promises under 0.03 eV, or once they are under 0.35 eV/Å and two steps have gained under 0.03 eV.", "check_against_measurements": {"summary": "This method failed its comparison with measurements on such contacts. Against published electron barriers of 28 contacts on ZnO and β-Ga₂O₃, it was 0.57 eV off (root mean square), and 0.28 eV too low on average. The difference between two contacts was 0.75 eV off, which is worse than the 0.25 eV of predicting none, as it makes barriers vary with the metal far more than measured ones do. Compounds and interface energies are unchecked. That comparison came before the search was made to favour stoichiometric faces, and a rerun of most of its cases was still worse than predicting none. The calculated gaps of ZnO and β-Ga₂O₃ are only 2.50 and 4.19 eV, against a measured 3.35 (as quoted in Allen's thesis, University of Canterbury, 2008) and 4.88 (as quoted by Mock et al., Physical Review B 96, 245205, 2017), so hole barriers are probably too low. So these values are this method's, and aren't known to be a real contact's.", "properties": {}}, "notes": ["every interface is clean and at 0 K; the search lets the outer 3 to 4 Å of each crystal mix, which for a reactive metal can take up most or all of the contact, as that may be only 11 Å thick", "the search is short and can miss the lowest arrangement, and the barriers have no image lowering or band bending", "the k-mesh is shifted to leave out the zone's centre, so states at a band's very edge aren't sampled; a negative barrier means that the Fermi level lies in the band, and its size is rough", "VASP supplied the band edges' small steps from the k-mesh to the true extrema, and the spin–orbit shift", "in choosing the cells, any more or less O than a stoichiometric face has was priced at whichever end of the semiconductor's range of chemical potentials favours it least"], "caution": "Some of these results are doubtful; see the notes after them.", "electron_barrier_eV": -0.05, "hole_barrier_eV": 2.55, "hse06_band_gap_eV": 2.5, "interface_energy_J_per_m2": -0.45, "interface_energy_with_no_reservoir_J_per_m2": 0.66, "values_are": "means over the cells", "cells_without_a_result": 0, "barrier_standard_error_eV": 0.27, "barrier_standard_error_is": "from the 0.27 eV by which such a contact's cells usually scatter", "chemical_potentials_against_the_elements_eV": {"Zn": -1.64, "O": -1.64, "Fe": -0.32, "Si": -0.16}, "cells": [{"contact_face": "(001)", "contact_strains_percent": [2.8, -2.0], "area_angstrom2": 50.8, "formula": "Fe21O48Si39Zn44", "electron_barrier_eV": -0.05, "hole_barrier_eV": 2.55, "interface_energy_J_per_m2": -0.45, "k_mesh": [4, 4, 1], "largest_force_eV_per_angstrom": 0.111, "relaxation_settled": true, "thickest_mixed_layer_angstrom": 0.1, "contact_atoms": 60, "contact_atoms_over_3.6_angstrom_from_the_semiconductors": 33, "structure_from_the_learned_potential": {"lattice_angstrom": [[3.239, 5.226, 0.0], [-6.478, 5.226, 0.0], [-1.028, -0.951, 35.672]], "species": ["Si", "Si", "Si", "Si", "Si", "Si", "Si", "Fe", "Fe", "Fe", "Fe", "Fe", "Fe", "Fe", "Si", "Si", "Si", "Si", "Si", "Si", "O", "O", "O", "O", "O", "O", "Zn", "Zn", "Zn", "Zn", "Zn", "O", "Zn", "O", "O", "O", "O", "O", "Zn", "Zn", "Zn", "Zn", "O", "Zn", "O", "Zn", "O", "Zn", "O", "Zn", "O", "Zn", "O", "Zn", "O", "Zn", "O", "Zn", "O", "Zn", "O", "Zn", "O", "Zn", "O", "Zn", "O", "Zn", "O", "Zn", "O", "Zn", "O", "Zn", "O", "Zn", "O", "Zn", "O", "Zn", "O", "Zn", "O", "Zn", "O", "Zn", "O", "Zn", "O", "Zn", "Zn", "Zn", "O", "O", "O", "Zn", "O", "O", "O", "Zn", "Zn", "Zn", "Zn", "Zn", "O", "O", "O", "O", "O", "O", "Zn", "Si", "Zn", "Si", "Si", "Si", "Si", "Fe", "Fe", "Fe", "Fe", "Fe", "Fe", "Fe", "Si", "Si", "Si", "Si", "Si", "Si", "Si", "Si", "Si", "Si", "Si", "Si", "Si", "Si", "Fe", "Fe", "Fe", "Fe", "Fe", "Fe", "Fe", "Si", "Si", "Si", "Si", "Si", "Si", "Si"], "cartesian_positions_angstrom": [[-1.582, 2.905, -14.031], [-0.141, 0.673, -14.023], [-4.29, 7.386, -14.002], [-1.984, 8.892, -13.978], [-0.621, 6.67, -13.966], [-2.961, 5.15, -13.964], [0.763, 4.417, -13.946], [0.283, 2.504, -12.789], [-3.809, 9.275, -12.726], [-1.128, 4.795, -12.704], [1.248, 6.299, -12.676], [-3.395, 3.302, -12.607], [-2.474, 7.021, -12.593], [-4.79, 5.539, -12.561], [-1.44, 2.98, -11.404], [-4.478, 7.559, -11.395], [-1.984, 8.849, -11.307], [-0.308, 0.517, -11.206], [-2.96, 5.262, -11.185], [-0.386, 6.249, -11.153], [-4.633, 7.81, -9.803], [-1.446, 3.128, -9.787], [-1.849, 8.696, -9.687], [-0.266, 0.553, -9.561], [-3.015, 5.412, -9.531], [-0.285, 6.239, -9.518], [-3.258, 2.99, -9.131], [0.134, 2.399, -8.979], [-2.98, 7.305, -8.924], [-0.018, 5.297, -7.696], [-3.276, 10.256, -7.698], [0.034, 3.338, -7.33], [-3.253, 5.164, -7.338], [-3.225, 8.339, -7.299], [-3.221, 3.236, -7.236], [1.634, 5.819, -6.693], [-4.946, 5.813, -6.659], [-1.595, 5.838, -6.592], [-1.555, 2.558, -6.469], [-4.881, 7.801, -6.43], [-1.592, 7.797, -6.375], [-1.608, 5.218, -4.664], [-1.615, 3.246, -4.646], [-4.874, 5.262, -4.686], [-1.618, 8.519, -4.596], [1.618, 5.258, -4.737], [1.62, 3.275, -4.629], [-3.239, 2.62, -3.74], [0.0, 5.866, -3.74], [-3.239, 7.846, -3.74], [-3.239, 5.866, -3.74], [0.0, 2.62, -3.74], [0.0, 0.64, -3.74], [0.0, 5.233, -1.87], [0.0, 3.253, -1.87], [-3.239, 5.233, -1.87], [-3.239, 3.253, -1.87], [0.0, 0.008, -1.87], [-3.239, 8.479, -1.87], [-1.619, 2.62, -0.935], [1.619, 5.866, -0.935], [-1.619, 7.846, -0.935], [-1.619, 5.866, -0.935], [1.619, 2.62, -0.935], [-4.858, 5.866, -0.935], [1.619, 5.233, 0.935], [1.619, 3.253, 0.935], [-1.619, 5.233, 0.935], [-1.619, 3.253, 0.935], [-4.858, 5.233, 0.935], [-1.619, 8.479, 0.935], [0.0, 2.62, 1.87], [0.0, 0.64, 1.87], [-3.239, 2.62, 1.87], [0.0, 5.866, 1.87], [-3.239, 7.846, 1.87], [-3.239, 5.866, 1.87], [0.0, 0.008, 3.74], [-3.239, 8.479, 3.74], [0.0, 5.233, 3.74], [0.0, 3.253, 3.74], [-3.239, 5.233, 3.74], [-3.239, 3.253, 3.74], [1.614, 2.637, 4.697], [-4.856, 5.883, 4.642], [-1.607, 2.612, 4.65], [1.619, 5.858, 4.657], [-1.628, 7.852, 4.658], [-1.619, 5.88, 4.66], [1.612, 5.142, 6.462], [-4.842, 5.242, 6.462], [-1.608, 5.2, 6.485], [-1.57, 3.236, 6.546], [-1.636, 8.48, 6.61], [1.584, 3.17, 6.653], [0.035, 7.832, 7.293], [0.024, 5.911, 7.344], [-3.226, 5.886, 7.369], [-0.009, 0.501, 7.392], [-3.242, 7.839, 7.53], [-0.024, 2.466, 7.675], [-0.018, 5.07, 9.062], [-3.109, 10.116, 9.132], [-3.33, 5.632, 9.262], [-0.474, 3.262, 9.328], [-3.135, 8.207, 9.725], [-5.168, 6.245, 9.89], [-3.694, 3.861, 9.962], [-1.523, 5.901, 9.998], [1.683, 5.38, 10.033], [-0.338, 3.321, 11.22], [-3.073, 8.031, 11.381], [0.689, 7.239, 11.402], [-5.336, 6.452, 11.508], [-3.905, 4.11, 11.555], [-1.571, 5.73, 11.623], [1.913, 5.023, 11.631], [-2.572, 9.813, 12.801], [-3.503, 6.094, 12.816], [1.621, 3.102, 12.854], [-1.24, 7.584, 12.96], [-0.688, 1.584, 12.986], [-2.12, 3.874, 12.996], [0.183, 5.338, 13.027], [-3.064, 7.957, 14.224], [-5.326, 6.459, 14.227], [-3.978, 4.24, 14.237], [-0.231, 3.47, 14.246], [0.657, 7.211, 14.257], [2.079, 4.961, 14.258], [-1.689, 5.714, 14.283], [2.061, 4.955, 16.594], [0.665, 7.202, 16.591], [-3.968, 4.215, 16.584], [-5.341, 6.451, 16.581], [-0.254, 3.461, 16.588], [-1.663, 5.702, 16.603], [-3.047, 7.943, 16.578], [-0.719, 1.602, 17.966], [-2.115, 3.84, 17.976], [-3.503, 6.078, 17.972], [1.593, 3.092, 17.973], [0.198, 5.33, 17.961], [-1.194, 7.572, 17.957], [-2.57, 9.812, 17.961], [2.058, 4.958, 19.326], [0.65, 7.198, 19.322], [-3.971, 4.214, 19.352], [-5.344, 6.451, 19.339], [-0.261, 3.472, 19.363], [-1.655, 5.712, 19.353], [-3.027, 7.949, 19.346]]}, "structure_relaxed_in_r2scan": {"lattice_angstrom": [[3.239, 5.226, 0.0], [-6.478, 5.226, 0.0], [-1.03, -0.942, 35.695]], "species": ["Si", "Si", "Si", "Si", "Si", "Si", "Si", "Fe", "Fe", "Fe", "Fe", "Fe", "Fe", "Fe", "Si", "Si", "Si", "Si", "Si", "Si", "O", "O", "O", "O", "O", "O", "Zn", "Zn", "Zn", "Zn", "Zn", "O", "Zn", "O", "O", "O", "O", "O", "Zn", "Zn", "Zn", "Zn", "O", "Zn", "O", "Zn", "O", "Zn", "O", "Zn", "O", "Zn", "O", "Zn", "O", "Zn", "O", "Zn", "O", "Zn", "O", "Zn", "O", "Zn", "O", "Zn", "O", "Zn", "O", "Zn", "O", "Zn", "O", "Zn", "O", "Zn", "O", "Zn", "O", "Zn", "O", "Zn", "O", "Zn", "O", "Zn", "O", "Zn", "O", "Zn", "Zn", "Zn", "O", "O", "O", "Zn", "O", "O", "O", "Zn", "Zn", "Zn", "Zn", "Zn", "O", "O", "O", "O", "O", "O", "Zn", "Si", "Zn", "Si", "Si", "Si", "Si", "Fe", "Fe", "Fe", "Fe", "Fe", "Fe", "Fe", "Si", "Si", "Si", "Si", "Si", "Si", "Si", "Si", "Si", "Si", "Si", "Si", "Si", "Si", "Fe", "Fe", "Fe", "Fe", "Fe", "Fe", "Fe", "Si", "Si", "Si", "Si", "Si", "Si", "Si"], "cartesian_positions_angstrom": [[-1.585, 2.903, -14.021], [-0.145, 0.68, -14.025], [-4.292, 7.403, -14.0], [-1.98, 8.894, -13.978], [-0.624, 6.661, -13.972], [-2.961, 5.161, -13.97], [0.759, 4.411, -13.951], [0.28, 2.498, -12.749], [-3.799, 9.277, -12.707], [-1.144, 4.789, -12.702], [1.25, 6.304, -12.668], [-3.397, 3.297, -12.538], [-2.466, 7.027, -12.528], [-4.781, 5.548, -12.552], [-1.431, 2.998, -11.381], [-4.482, 7.578, -11.369], [-1.991, 8.881, -11.275], [-0.311, 0.536, -11.207], [-2.957, 5.26, -11.165], [-0.441, 6.325, -11.19], [-4.627, 7.844, -9.767], [-1.45, 3.157, -9.756], [-1.843, 8.742, -9.642], [-0.278, 0.574, -9.546], [-3.028, 5.43, -9.495], [-0.31, 6.267, -9.531], [-3.257, 2.986, -9.119], [0.133, 2.415, -8.975], [-2.959, 7.322, -8.93], [-0.021, 5.308, -7.736], [-3.271, 10.24, -7.728], [0.039, 3.356, -7.317], [-3.258, 5.166, -7.375], [-3.219, 8.332, -7.282], [-3.219, 3.239, -7.217], [1.637, 5.818, -6.699], [-4.948, 5.813, -6.657], [-1.598, 5.835, -6.599], [-1.546, 2.557, -6.479], [-4.882, 7.801, -6.434], [-1.589, 7.791, -6.369], [-1.605, 5.214, -4.683], [-1.615, 3.243, -4.641], [-4.876, 5.26, -4.702], [-1.618, 8.52, -4.585], [1.617, 5.256, -4.757], [1.62, 3.276, -4.622], [-3.239, 2.62, -3.74], [0.0, 5.866, -3.74], [-3.239, 7.846, -3.74], [-3.239, 5.866, -3.74], [0.0, 2.62, -3.74], [0.0, 0.64, -3.74], [0.0, 5.233, -1.87], [0.0, 3.253, -1.87], [-3.239, 5.233, -1.87], [-3.239, 3.253, -1.87], [0.0, 0.008, -1.87], [-3.239, 8.479, -1.87], [-1.619, 2.62, -0.935], [1.619, 5.866, -0.935], [-1.619, 7.846, -0.935], [-1.619, 5.866, -0.935], [1.619, 2.62, -0.935], [-4.858, 5.866, -0.935], [1.619, 5.233, 0.935], [1.619, 3.253, 0.935], [-1.619, 5.233, 0.935], [-1.619, 3.253, 0.935], [-4.858, 5.233, 0.935], [-1.619, 8.479, 0.935], [0.0, 2.62, 1.87], [0.0, 0.64, 1.87], [-3.239, 2.62, 1.87], [0.0, 5.866, 1.87], [-3.239, 7.846, 1.87], [-3.239, 5.866, 1.87], [0.0, 0.008, 3.74], [-3.239, 8.479, 3.74], [0.0, 5.233, 3.74], [0.0, 3.253, 3.74], [-3.239, 5.233, 3.74], [-3.239, 3.253, 3.74], [1.612, 2.639, 4.712], [-4.857, 5.888, 4.629], [-1.611, 2.618, 4.682], [1.62, 5.861, 4.65], [-1.623, 7.853, 4.685], [-1.618, 5.881, 4.651], [1.605, 5.16, 6.474], [-4.834, 5.24, 6.456], [-1.587, 5.211, 6.496], [-1.586, 3.246, 6.561], [-1.623, 8.485, 6.622], [1.582, 3.183, 6.65], [0.037, 7.886, 7.428], [0.031, 5.955, 7.346], [-3.222, 5.898, 7.345], [0.001, 0.499, 7.378], [-3.241, 7.845, 7.543], [-0.022, 2.453, 7.693], [-0.015, 5.064, 9.048], [-3.084, 10.114, 9.128], [-3.329, 5.654, 9.25], [-0.498, 3.266, 9.316], [-3.149, 8.208, 9.69], [-5.16, 6.262, 9.856], [-3.708, 3.848, 9.872], [-1.525, 5.919, 9.953], [1.692, 5.371, 9.984], [-0.347, 3.331, 11.235], [-3.069, 8.02, 11.363], [0.7, 7.225, 11.433], [-5.345, 6.467, 11.483], [-3.901, 4.086, 11.487], [-1.561, 5.73, 11.585], [1.911, 5.014, 11.591], [-2.569, 9.808, 12.749], [-3.501, 6.088, 12.752], [1.628, 3.097, 12.847], [-1.253, 7.581, 12.924], [-0.683, 1.569, 12.966], [-2.133, 3.876, 12.962], [0.182, 5.324, 12.985], [-3.064, 7.952, 14.222], [-5.325, 6.451, 14.222], [-3.977, 4.23, 14.226], [-0.251, 3.461, 14.231], [0.654, 7.2, 14.237], [2.07, 4.962, 14.247], [-1.684, 5.706, 14.263], [2.059, 4.963, 16.583], [0.661, 7.203, 16.575], [-3.969, 4.215, 16.574], [-5.343, 6.458, 16.574], [-0.257, 3.469, 16.575], [-1.663, 5.705, 16.591], [-3.047, 7.946, 16.572], [-0.722, 1.604, 17.967], [-2.117, 3.841, 17.977], [-3.504, 6.082, 17.978], [1.592, 3.098, 17.979], [0.197, 5.334, 17.965], [-1.195, 7.576, 17.962], [-2.572, 9.814, 17.967], [2.054, 4.962, 19.349], [0.651, 7.198, 19.348], [-3.968, 4.215, 19.372], [-5.348, 6.456, 19.361], [-0.265, 3.47, 19.386], [-1.652, 5.711, 19.374], [-3.029, 7.95, 19.368]]}}], "notes_on_the_results": {"notes": ["at electron barriers under 0.37 eV the Fermi level is inside r²SCAN's own conduction band, whose electrons may hold the barrier up", "a negative interface energy may mean that the two crystals gain by reacting, or may come from where a free chemical potential was put in its range. The barrier is that of the arrangements found, and another search could give a different one", "the search could add or remove atoms at the chemical potentials given, as if from a reservoir, and the interface energy includes what that gained; had the two crystals been their only source, with pure elements left over, the same cells would give 0.66 J/m², or less if those elements reacted in turn"]}, "run_times": ["structure search with the learned potential PET-MAD, 3 runs (146 to 209 atoms): 553 to 897 s each on 16 vCPUs (Intel Xeon).", "r²SCAN relaxation in our DFT code (152 atoms): 217 s on 16 vCPUs (AMD EPYC).", "r²SCAN single point in our DFT code (152 atoms): 1,273 s on 16 vCPUs (Intel Xeon)."]}